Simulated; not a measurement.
{"material": "amorphous SiO₂/largely crystalline HfO₂ with an oxide layer of 75% W and 25% Nb", "family": "dipole layers between amorphous silica and largely crystalline hafnia", "design": {"dopant": "W", "codopant": "Nb", "share": 25}, "added_cations_1e14_per_cm2": {"Nb": 1.81, "W": 5.44}, "method": "Learned potentials made this structure. NEP89 quenched the two films, and PET-MAD relaxed them, and then, with every mass set to 25 u, melted the middle of the stack at 5000 K, held it at 3200 K for 4.5 ps, cooled it to 1400 K in 9 ps and then to 100 K, and relaxed it. r²SCAN at 500 eV (PAW, Γ point, dipole correction) then relaxed it for up to 12 steps, towards 0.12 eV/Å. Atoms tagged 0 stayed where the potentials put them, and those tagged 2 moved as one body. The undoped stacks' and crystalline oxides' values were calculated beforehand in the DFT code, with the same PAW files. A threshold shift is the vacuum step of a blank, which is the same stack with a layer of HfO₂, less this stack's.", "check_against_measurements": "This method missed its check: for six elements, differences between mean shifts were 0.32 V off, where 0.25 was allowed and predicting no change gives 0.44. That supports a large change's direction, and not its size. The other quantities are unchecked. No measured shift was compared for Nb. No measured shift was compared for W.", "limits": "There is no silicon channel, gate metal or fixed charge, and the layer was put at the interface by hand. The potentials have no explicit long-range electrostatics. PET-MAD's energies favour large dipoles more than r²SCAN's do, so it probably exaggerates differences between layers. The slab's free faces can set its gap. The melt's height is fixed by an assumed volume for each oxide, which the added thickness mostly repeats.", "note": "This is one small glass. Its step scatters from glass to glass by 0.6 to 1.2 V, depending on the layer, so only the mean of many is a prediction. A state's shares are as the DFT code divides it among the atoms, and another division would give other shares.", "zero_of_the_shifts": "The blank only adds HfO₂ to HfO₂, which should shift nothing, yet its vacuum step lies 0.26 ± 0.05 V from that of the stack with no layer, for an unknown cause. So the zero of these shifts is unsure by about that much, and those from the blank were mostly more negative than the measured ones. This layer's mean shift is negative from the blank and positive from the stack with no layer, so the calculation doesn't show which way it moves a threshold.", "threshold_shift_of_all_cells_V": {"mean": -0.154, "standard_error": 0.077, "cells": 127, "mean_from_the_stack_with_no_layer": 0.11}, "r2SCAN": {"vacuum_step_hafnia_less_silica_eV": -0.871, "slab_gap_eV": 2.513, "highest_filled_state_shares": {"O": 0.95, "Si": 0.0, "Hf": 0.05, "W": 0.0, "Nb": 0.0}, "lowest_empty_state_shares": {"O": 0.38, "Si": 0.0, "Hf": 0.02, "W": 0.54, "Nb": 0.06}, "threshold_shift_V": -0.806, "largest_force_left_eV_per_angstrom": 0.094, "dopants": {"Nb": {"effective_coordination_number": 4.59, "oxygen_bond_angstrom": 1.908, "share_of_its_oxygens_on_Si": 0.0, "share_of_its_oxygens_on_Hf": 0.62}, "W": {"effective_coordination_number": 4.58, "oxygen_bond_angstrom": 1.845, "share_of_its_oxygens_on_Si": 0.0, "share_of_its_oxygens_on_Hf": 0.6}}, "Si_O_Si_bridges": 48, "oxygens_on_one_Si": 0, "O_O_bonds": 0}, "structure_from_the_learned_potentials": {"cell_angstrom": [10.5, 10.5, 31.0], "elements": "O O O O Si O O Si Si Si O O Si O O O O Si Si O O O O O Si Si O Si O O O O O Si Si Si O Si Si Si Si O O O O O O Si O O O O O O O O O O Si Si Si O O Si O O Si O O O Si O O O Hf O O Hf O O O Hf O O Hf O Hf Hf O O O O Hf Hf Hf O O O Hf Hf O O O O O O O Hf Hf Hf Hf O O Hf Hf O O O O Hf O O Hf Hf O Hf O Hf O O O Hf O O O O O O Hf O O O O O O O W O O Nb O O W O O Nb W O O O O O O W W O O O O O W O O O O", "tags": "0100101111100111011011101001101010000000011100100110101000010000011011102121121212222122211211122112222222111111122211111211211212121212222212111111111111111111111111111111111", "positions_angstrom": [[6.782, 2.084, 7.694], [9.436, 8.4, 10.783], [2.41, 1.189, 8.492], [6.141, 0.869, 5.455], [1.206, 6.426, 12.234], [6.708, 7.78, 6.723], [5.384, 7.34, 12.529], [10.448, 0.884, 11.72], [10.344, 5.27, 9.97], [6.538, 8.387, 12.033], [2.476, 3.111, 12.09], [4.824, 8.987, 5.575], [7.979, 6.825, 7.141], [4.949, 2.051, 12.169], [4.529, 6.108, 10.265], [0.886, 6.334, 10.641], [10.348, 5.186, 8.376], [2.476, 0.31, 9.892], [8.424, 7.366, 10.041], [9.706, 1.882, 8.097], [1.379, 0.74, 10.983], [8.607, 1.35, 17.53], [8.856, 5.836, 10.415], [5.014, 4.557, 7.891], [5.266, 0.709, 11.286], [10.426, 5.354, 6.761], [1.465, 5.712, 6.309], [0.912, 3.535, 12.081], [2.187, 9.279, 9.478], [2.702, 5.34, 8.587], [0.26, 3.84, 10.604], [10.083, 3.88, 6.204], [0.043, 2.256, 12.586], [9.359, 0.531, 8.931], [7.016, 2.098, 6.081], [4.957, 0.007, 6.183], [5.346, 5.989, 5.633], [6.513, 0.741, 8.551], [1.21, 9.049, 8.215], [5.143, 7.518, 6.243], [9.977, 2.309, 6.55], [6.961, 7.818, 10.572], [10.035, 10.117, 12.677], [0.834, 4.962, 12.887], [9.336, 6.486, 6.266], [7.905, 10.429, 8.57], [3.876, 0.256, 10.644], [2.366, 6.455, 7.46], [0.948, 1.643, 6.215], [5.967, 9.913, 12.004], [6.196, 1.168, 10.058], [7.331, 5.355, 7.33], [0.2, 7.545, 12.917], [8.602, 1.874, 5.741], [4.102, 3.558, 10.124], [1.222, 7.476, 8.005], [6.362, 3.542, 5.681], [3.753, 7.246, 7.106], [2.174, 0.802, 6.895], [4.316, 6.255, 11.895], [5.979, 4.816, 6.611], [10.334, 9.829, 8.49], [5.356, 10.391, 7.78], [4.13, 4.898, 9.208], [1.809, 9.721, 6.867], [2.808, 6.738, 12.342], [4.036, 3.345, 11.749], [3.577, 0.885, 6.075], [9.372, 0.915, 10.503], [4.548, 4.729, 12.454], [9.567, 8.596, 12.382], [8.545, 7.534, 8.461], [7.601, 5.53, 23.719], [9.448, 6.755, 21.84], [2.349, 6.649, 24.016], [2.345, 6.913, 21.979], [9.209, 5.245, 17.884], [9.351, 1.397, 24.017], [7.717, 1.379, 19.903], [7.599, 8.056, 23.527], [3.006, 10.033, 18.498], [4.099, 4.065, 25.116], [4.091, 2.808, 23.533], [5.85, 8.021, 25.478], [2.349, 1.4, 24.017], [1.857, 0.835, 14.868], [5.851, 6.647, 24.01], [4.099, 9.314, 25.114], [2.352, 5.215, 25.545], [9.16, 1.581, 21.962], [8.384, 1.775, 14.618], [0.596, 8.055, 23.529], [7.833, 8.062, 21.405], [2.194, 0.416, 20.162], [4.025, 3.202, 21.397], [5.853, 5.213, 25.539], [0.598, 2.806, 23.534], [6.796, 9.799, 21.238], [4.197, 8.547, 17.811], [5.851, 1.398, 24.015], [9.35, 2.77, 25.487], [2.347, 8.022, 25.485], [5.85, 10.462, 25.542], [2.351, 10.464, 25.543], [4.099, 0.283, 23.723], [7.599, 2.805, 23.531], [5.635, 1.98, 19.003], [0.799, 3.21, 21.467], [7.573, 2.926, 21.41], [0.65, 8.06, 21.276], [3.788, 8.161, 21.442], [4.677, 7.583, 19.669], [10.239, 7.244, 19.449], [0.6, 9.311, 25.114], [7.6, 9.31, 25.112], [9.351, 10.46, 25.544], [3.258, 2.224, 19.704], [0.621, 10.04, 16.985], [5.783, 7.098, 21.843], [9.457, 0.294, 20.402], [7.592, 6.582, 20.041], [7.6, 0.281, 23.725], [9.822, 8.734, 17.959], [5.698, 5.844, 20.032], [9.349, 8.019, 25.482], [9.302, 5.434, 19.928], [7.405, 6.329, 15.162], [7.602, 4.064, 25.112], [5.795, 1.723, 21.738], [9.349, 5.213, 25.541], [8.494, 9.34, 19.3], [0.6, 4.062, 25.118], [2.369, 1.676, 21.915], [5.849, 2.773, 25.483], [2.126, 7.548, 19.726], [0.6, 0.279, 23.724], [0.602, 5.528, 23.725], [2.349, 2.772, 25.489], [9.352, 6.646, 24.012], [4.091, 8.058, 23.529], [8.261, 7.521, 17.164], [4.099, 5.532, 23.724], [0.517, 1.709, 20.08], [2.433, 4.235, 21.756], [2.146, 9.44, 21.593], [4.611, 3.633, 16.987], [5.839, 0.334, 20.13], [2.538, 1.901, 17.286], [6.768, 9.964, 14.721], [7.642, 5.583, 16.968], [6.301, 1.392, 16.656], [0.798, 5.009, 19.788], [3.362, 3.408, 18.118], [0.615, 7.207, 17.183], [7.978, 8.322, 12.966], [7.301, 8.192, 15.581], [2.176, 0.245, 16.438], [5.909, 4.284, 21.417], [3.135, 6.848, 17.616], [8.721, 9.597, 16.166], [0.527, 9.689, 19.637], [9.49, 9.302, 21.737], [5.744, 8.198, 16.451], [7.71, 0.675, 15.718], [1.545, 6.372, 18.464], [2.065, 4.6, 17.698], [6.169, 5.808, 18.003], [9.355, 4.043, 21.405], [7.4, 3.649, 16.799], [5.764, 9.853, 18.658], [7.241, 2.401, 18.12], [3.388, 9.444, 16.085], [4.14, 4.501, 19.547], [4.258, 10.261, 20.792], [7.673, 3.792, 19.401]]}, "structure_after_r2SCAN": {"cell_angstrom": [10.5, 10.5, 31.0], "elements": "O O O O Si O O Si Si Si O O Si O O O O Si Si O O O O O Si Si O Si O O O O O Si Si Si O Si Si Si Si O O O O O O Si O O O O O O O O O O Si Si Si O O Si O O Si O O O Si O O O Hf O O Hf O O O Hf O O Hf O Hf Hf O O O O Hf Hf Hf O O O Hf Hf O O O O O O O Hf Hf Hf Hf O O Hf Hf O O O O Hf O O Hf Hf O Hf O Hf O O O Hf O O O O O O Hf O O O O O O O W O O Nb O O W O O Nb W O O O O O O W W O O O O O W O O O O", "tags": "0100101111100111011011101001101010000000011100100110101000010000011011102121121212222122211211122112222222111111122211111211211212121212222212111111111111111111111111111111111", "positions_angstrom": [[6.782, 2.084, 7.694], [9.442, 8.413, 10.764], [2.41, 1.189, 8.492], [6.141, 0.869, 5.455], [1.21, 6.44, 12.223], [6.708, 7.78, 6.723], [5.387, 7.359, 12.505], [10.445, 0.903, 11.715], [10.353, 5.276, 9.969], [6.54, 8.4, 11.999], [2.485, 3.128, 12.108], [4.824, 8.987, 5.575], [7.979, 6.825, 7.141], [4.952, 2.062, 12.169], [4.531, 6.114, 10.255], [0.894, 6.346, 10.63], [10.348, 5.186, 8.376], [2.473, 0.315, 9.892], [8.435, 7.366, 10.039], [9.706, 1.882, 8.097], [1.372, 0.756, 10.971], [8.486, 1.45, 17.422], [8.868, 5.84, 10.422], [5.014, 4.557, 7.891], [5.261, 0.727, 11.277], [10.426, 5.354, 6.761], [1.465, 5.712, 6.309], [0.922, 3.549, 12.077], [2.189, 9.283, 9.476], [2.702, 5.34, 8.587], [0.294, 3.849, 10.59], [10.083, 3.88, 6.204], [0.041, 2.278, 12.574], [9.359, 0.531, 8.931], [7.016, 2.098, 6.081], [4.957, 0.007, 6.183], [5.346, 5.989, 5.633], [6.513, 0.741, 8.551], [1.21, 9.049, 8.215], [5.143, 7.518, 6.243], [9.977, 2.309, 6.55], [6.967, 7.813, 10.551], [10.041, 10.13, 12.662], [0.83, 4.98, 12.875], [9.336, 6.486, 6.266], [7.905, 10.429, 8.57], [3.869, 0.272, 10.645], [2.366, 6.455, 7.46], [0.948, 1.643, 6.215], [5.972, 9.921, 11.961], [6.184, 1.187, 10.047], [7.331, 5.355, 7.33], [0.203, 7.563, 12.897], [8.602, 1.874, 5.741], [4.09, 3.564, 10.128], [1.222, 7.476, 8.005], [6.362, 3.542, 5.681], [3.753, 7.246, 7.106], [2.174, 0.802, 6.895], [4.321, 6.266, 11.885], [5.979, 4.816, 6.611], [10.334, 9.829, 8.49], [5.356, 10.391, 7.78], [4.13, 4.898, 9.208], [1.809, 9.721, 6.867], [2.812, 6.743, 12.326], [4.043, 3.36, 11.755], [3.577, 0.885, 6.075], [9.366, 0.926, 10.501], [4.562, 4.746, 12.449], [9.571, 8.614, 12.361], [8.545, 7.534, 8.461], [7.464, 5.594, 23.62], [9.324, 6.826, 21.742], [2.213, 6.713, 23.917], [2.21, 6.991, 21.877], [9.104, 5.305, 17.789], [9.215, 1.462, 23.918], [7.571, 1.455, 19.796], [7.462, 8.12, 23.428], [2.892, 10.1, 18.397], [3.963, 4.13, 25.017], [3.954, 2.873, 23.434], [5.713, 8.086, 25.38], [2.212, 1.464, 23.918], [1.728, 0.846, 14.745], [5.715, 6.712, 23.912], [3.962, 9.379, 25.015], [2.216, 5.279, 25.447], [9.027, 1.652, 21.858], [8.331, 1.808, 14.489], [0.46, 8.12, 23.431], [7.701, 8.117, 21.329], [2.063, 0.48, 20.057], [3.884, 3.272, 21.3], [5.716, 5.278, 25.44], [0.461, 2.87, 23.436], [6.703, 9.876, 21.115], [4.086, 8.622, 17.714], [5.714, 1.462, 23.917], [9.214, 2.835, 25.388], [2.21, 8.086, 25.386], [5.713, 10.526, 25.443], [2.214, 10.528, 25.444], [3.962, 0.347, 23.624], [7.462, 2.87, 23.432], [5.496, 2.042, 18.876], [0.666, 3.264, 21.372], [7.446, 3.006, 21.312], [0.52, 8.133, 21.183], [3.657, 8.241, 21.346], [4.559, 7.662, 19.572], [10.121, 7.316, 19.353], [0.463, 9.375, 25.015], [7.464, 9.374, 25.013], [9.214, 10.525, 25.445], [3.109, 2.31, 19.597], [0.527, 10.169, 16.921], [5.65, 7.163, 21.744], [9.313, 0.358, 20.306], [7.475, 6.641, 19.965], [7.464, 0.345, 23.626], [9.736, 8.82, 17.863], [5.582, 5.923, 19.931], [9.212, 8.083, 25.383], [9.195, 5.514, 19.814], [7.271, 6.406, 15.073], [7.465, 4.128, 25.013], [5.655, 1.786, 21.626], [9.212, 5.277, 25.442], [8.386, 9.426, 19.159], [0.464, 4.127, 25.02], [2.235, 1.744, 21.809], [5.712, 2.838, 25.385], [2.013, 7.619, 19.628], [0.464, 0.344, 23.625], [0.465, 5.592, 23.626], [2.212, 2.837, 25.39], [9.215, 6.711, 23.913], [3.955, 8.122, 23.43], [8.179, 7.58, 17.06], [3.962, 5.596, 23.625], [0.378, 1.765, 19.98], [2.296, 4.295, 21.667], [2.017, 9.516, 21.497], [4.55, 3.77, 16.906], [5.711, 0.413, 20.036], [2.543, 1.97, 17.109], [6.689, 10.022, 14.627], [7.537, 5.646, 16.87], [6.203, 1.497, 16.495], [0.697, 5.085, 19.67], [3.277, 3.497, 18.004], [0.52, 7.278, 17.089], [7.978, 8.35, 12.93], [7.218, 8.262, 15.508], [2.092, 0.314, 16.325], [5.783, 4.347, 21.314], [3.049, 6.889, 17.527], [8.62, 9.681, 16.105], [0.402, 9.754, 19.553], [9.354, 9.368, 21.637], [5.669, 8.284, 16.39], [7.625, 0.748, 15.61], [1.455, 6.439, 18.364], [1.955, 4.648, 17.567], [6.075, 5.898, 17.911], [9.225, 4.11, 21.282], [7.298, 3.727, 16.67], [5.635, 9.93, 18.565], [7.105, 2.49, 17.996], [3.289, 9.496, 15.981], [4.013, 4.585, 19.441], [4.139, 10.321, 20.71], [7.522, 3.861, 19.283]]}, "run_times": ["melt and quench of 2 cells with the learned potential PET-MAD, 64 runs (175 atoms): 2,221 to 6,387 s each on 4 vCPUs (AMD EPYC, Intel Xeon).", "r²SCAN relaxation, 128 runs (175 atoms): 112 to 1,471 s each on 16 vCPUs (AMD EPYC, Intel Xeon).", "HSE06 single point, 4 runs (175 atoms): 628 to 1,194 s each on 16 vCPUs (AMD EPYC, Intel Xeon)."]}